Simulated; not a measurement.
{"formula": "PbTiO3", "space_group": "P4mm", "property": "point defect", "of": {"defect": "Pb on Ti's site"}, "method": {"name": "HSE06 supercell at one k-point, with the atoms relaxed from where r²SCAN left them after a search in PBEsol, and corrected for its size, with r²SCAN's changes of energy in a larger supercell of 125 atoms", "program": "VASP 6.6.1, with our DFT code for the band gap and the permittivities, and pydefect 0.10.1 for the correction", "known_error": "This sort of defect wasn't checked systematically, but donors' levels deeper than 0.1 eV were 0.3 eV from measured ones on average, and anion vacancies' 0.5 eV; those tests had no larger supercell and no relaxation in the hybrid."}, "notes": ["Charges from +2 to −2 were calculated, in a supercell of 60 atoms whose images lie 9.7 Å apart. There, at one mean-value k-point, away from Γ, VASP relaxed 18 defect structures with PBEsol, and then, with r²SCAN, the best at each charge that the defect held. A relaxation stops, often at its first step in the second functional, once it is predicted to gain under 4 meV more in the first or 8 meV in the second, and that gain is counted. One that runs out of steps may have up to 50 meV left. The size correction (after Kumagai and Oba) uses a static permittivity of 17 to 52 by axis.", "An electron that might trap itself beside it wasn't sought. This Pb has no valence electron left to give once the defect's charge is 0, so at +2 the further holes are on the host's atoms, some of which may have formed a new bond. Only the nearest neighbours are listed, so longer bonds may be left out.", "In such a compound of Pb and Ti, HSE06's gap may be too wide as well as too narrow, and the levels' depths err with it.", "The remaining notes are on the crystal's structure and ground state.", "The gap in r²SCAN is typically 20 to 30% too narrow, by our tests."], "caution": "Some of these results are doubtful; see the notes after them.", "values": {"host_band_gap_eV": 3.12, "stable_charges": null, "transition_levels": [{"charges": "+2/0", "above_valence_band_eV": null, "below_conduction_band_eV": null}, {"charges": "0/-2", "above_valence_band_eV": 1.66, "below_conduction_band_eV": 1.46}]}, "structure": {"cell": {"a": 3.842, "c": 4.486}, "sites": [["Pb", "1a", 0, 0, 0], ["Ti", "1b", 0.5, 0.5, 0.4515], ["O", "1b", 0.5, 0.5, 0.8397], ["O", "2c", 0.5, 0, 0.3486]], "relaxed_in": "r²SCAN", "starting_structure": "a measured one from the Crystallography Open Database"}, "ground_state": {"method": "r²SCAN", "program": "our DFT code", "energy_above_hull_meV_per_atom": 0, "magnetic_order": "none"}, "notes_on_the_results": {"notes": ["VASP then relaxed the perfect cell and five of the defect's structures in HSE06, on the same lattice. The perfect cell's atoms moved by up to 0.03 Å, which gained 0.11 eV, and the defect's structures were given the same moves beforehand. The valence-band top is the perfect cell's highest level, moved by r²SCAN's step from its k-point to the true top. The gap of 3.12 eV is HSE06's by our DFT code on r²SCAN's structure, plus the 0.06 eV by which relaxing widened it at the cell's k-point. These values leave out spin–orbit coupling, which narrows the ground state's gap by 0.02 eV.", "The study in r²SCAN has these doubts. At a charge of +2, but for the move of the valence-band top to HSE06's, holes are bound hardly more deeply than in the perfect crystal, if at all, and may lie on the host. So that charge isn't counted. Whether a charge more positive than 0 is stable isn't known, since that turns on an energy that this method can't give. The hybrid started only from its structures, so a level beside a charge of +2 isn't settled here either.", "With r²SCAN, VASP also relaxed the states that are stable or nearly so in a larger supercell, of 125 atoms whose images lie 12.4 Å apart, and corrected them likewise. That changed their energies by +0.01 eV at +2, −0.04 eV at 0, −0.05 eV at −1 and −0.03 eV at −2. HSE06 wasn't run in that cell, and its energies at those charges are given the same changes.", "Not every state passed its checks in the larger supercell: at a charge of +1, a carrier spread further into the band's own states there. So that cell gives no settled energy at a charge of +1. Any figure for that charge is only rough, and takes its change from the nearest states that passed, as −0.01 eV at +1. That leaves the list of stable charges and the level (+2/0) unsettled.", "As the Fermi level rises through the gap, the defect's charge seems to go from +2 to 0, then −2. (+2/0) isn't settled, and came out 0.05 eV above the valence-band top and 3.07 eV below the conduction-band bottom. It takes more than one electron at once, but the energy at a charge of +1 isn't settled, so a negative U isn't shown. (0/−2) lies 1.66 eV above the valence-band top and 1.46 eV below the conduction-band bottom. It takes more than one electron at once (negative U), and there the charge −1 lies 0.25 eV higher.", "Counting from the valence-band top, the study from r²SCAN's energies, in HSE06's gap of 3.06 eV on r²SCAN's structure, has (+2/0) at 0.05 eV; (0/−2) at 1.57 eV. Not all of that study's levels are settled.", "At a charge of 0, it has 5 O at 2.04 to 2.11 Å, where Ti had 5 O at 1.71 to 1.98 Å. At a charge of −2, it has 5 O at 2.33 Å, where Ti had 5 O at 1.71 to 1.98 Å, and lies 0.3 Å off the site, and one O atom has moved 0.9 Å away from the defect's site. At a charge of +2, it has 5 O at 2.06 to 2.11 Å, where Ti had 5 O at 1.71 to 1.98 Å, and 2 O atoms have moved 0.5 to 0.7 Å off their sites.", "The defect's own relaxation in HSE06 gained 0.05 eV at +2, 0.07 eV at +1, 0.01 eV at 0, 0.01 eV at −1 and 0.02 eV at −2.", "The following capture's numbers are only for information, and aren't settled, since one of its two states isn't counted as stable. At a charge of −1 the defect can capture an electron from the conduction-band bottom, which frees 1.71 eV. The atoms then move, by 2.8 amu^½ Å in mass-weighted distance, and give 1.05 eV to phonons, so the emission peaks at 0.66 eV. Of that relaxation, 0.36 eV is the correction for the cell's size, mostly for the ions' polarisation beyond it. The motion and its forces are only those within the cell. By the forces that set off that motion, the phonons' mean energy is 68 meV, and so the Huang–Rhys factor is 15. That makes the band 0.63 eV wide at half its height in the cold, and 0.68 eV at 300 K. The two states' parabolas cross 0.10 eV up, which is the classical barrier to capture without light. Any error in HSE06's gap passes into these energies. This capture is at the level (−1/−2), 1.41 eV above the valence-band top and 1.71 eV below the conduction-band bottom. That isn't among the levels above, since the state at a charge of −1 seems to miss being stable by 0.25 eV (which isn't settled) where it comes nearest. In that state, with one unpaired electron and 48% of the atoms' spin on one Pb and one O, it has 5 O at 2.14 to 2.23 Å, where Ti had 5 O at 1.71 to 1.98 Å.", "That near the valence-band top, and at so high a charge, (+2/0) may not lie in the gap at all, given the error of the correction for the cell's size.", "The remaining notes are on the crystal's structure and ground state.", "Its cell's c ends 8% longer than in the measured structure from which it began, which is beyond the usual error."]}, "run_times": {"this_property": ["Our DFT code, r²SCAN single point, 2 runs (5 atoms): 3 s (150 k-points) and 5 s (588 k-points) on 4 vCPUs (AMD EPYC).", "Our DFT code, HSE06 single point with band energies (5 atoms, 180 k-points, bands at 2 k-points): 19 s on 16 vCPUs (AMD EPYC).", "Our DFT code, r²SCAN single point with band energies (5 atoms, 256 k-points, bands at 4 k-points): 7 s on 4 vCPUs (Intel Xeon).", "Our DFT code, r²SCAN DFPT Γ-point phonons, permittivity and Born charges with their ground state (5 atoms, 150 k-points, further k-points of its own for the field's response): 19 s on 4 vCPUs (Intel Xeon 6975P-C).", "pydefect, finite-size charge corrections, 35 runs: 2 to 4 s each on 4 vCPUs, summing to 80 s.", "Its runs, timed or not, include those on the perfect crystal, and the semilocal search for the defect's structures."]}}